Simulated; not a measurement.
{"formula": "Tb7MnI12", "space_group": "R-3", "property": "band gap and magnetic moments under pressure", "method": {"name": "r²SCAN+rVV10, from cells of slightly less and more volume with the shape and atoms relaxed, at 0 K", "program": "our DFT code", "known_error": "In our tests of r²SCAN on nine mostly stiff crystals without moments, the gap's dE/d ln V was on average 1.0 eV from the measured one and its dE/dP 7 meV per GPa, though a soft crystal's error per GPa can be many times that, and those tests say nothing of a magnet's slopes; none of those tests used our PAW files with 4f in the core."}, "notes": ["With 4f held in the core, the band edges are those of the other electrons, and the real crystal may have a 4f level between them.", "Spin–orbit coupling is left out. With I it can narrow the gap or close it, and change its slope.", "The remaining notes are on the crystal's structure and ground state.", "Tb is calculated as trivalent, with its 4f electrons held in the core, so their moment and levels are left out. Its PAW file is pslibrary's, regenerated with an added f projector that was set by agreement with VASP.", "Without a U, the gap in r²SCAN+rVV10 of a compound with moments on an open d shell can be several times too narrow.", "r²SCAN+rVV10 can choose the wrong magnetic order, or give one to a crystal that really has none."], "values": {"gap_slope_with_pressure_meV_per_GPa": -98.3, "gap_slope_with_log_volume_eV": 2.16, "least_direct_gap_slope_with_log_volume_eV": 2.23, "log_moment_slope_with_log_volume": 0.31, "hydrostatic_bulk_modulus_GPa": 22.0}, "structure": {"cell": {"a": 15.415, "c": 10.676}, "sites": [["Tb", "3a", 0, 0, 0], ["Tb", "18f", 0.0445, 0.1609, 0.3579], ["Mn", "3b", 0, 0, 0.5], ["I", "18f", 0.016, 0.5874, 0.1601], ["I", "18f", 0.0508, 0.1823, 0.8401]], "relaxed_in": "r²SCAN+rVV10", "starting_structure": "a calculated one from the Materials Project"}, "ground_state": {"method": "r²SCAN+rVV10", "program": "our DFT code", "energy_above_hull_meV_per_atom": 3, "band_gap_eV": 0.33, "magnetic_order_without_4f_moments": "antiferromagnetic"}, "notes_on_the_results": {"notes": ["With 1% less and more volume (steps of 0.01 in ln V), and the shape and atoms relaxed, in the same magnetic order, the pressure changes by +0.22 and −0.21 GPa, which is a bulk modulus of 22.0 GPa. Each 1% of volume changes a by 0.29% and c by 0.43%.", "The r²SCAN+rVV10 gap changes by −21 meV when squeezed and by +23 meV when stretched, so dE/d ln V is 2.16 eV and dE/dP is −98.3 meV per GPa.", "The least direct gap changes by −21 meV when squeezed and by +23 meV when stretched, so its dE/d ln V is 2.23 eV and its dE/dP is −101.7 meV per GPa.", "The integral of the spin density's size, which is 0.24 μB per atom, changes by −0.32% when squeezed and by +0.31% when stretched, so d ln m/d ln V is 0.31."]}, "run_times": {"this_property": ["Our DFT code, r²SCAN+rVV10 relaxation in a fixed cell, 7 runs (40 atoms, 32 k-points, spin-polarised): from 1.7 min (1 step) to 5.4 min (5 steps) on 16 vCPUs (AMD EPYC), summing to 22 min.", "Our DFT code, r²SCAN+rVV10 single point with band energies, 3 runs (40 atoms, 32 k-points, bands at 27 k-points, spin-polarised): 2.1 to 2.6 min each on 16 vCPUs (AMD EPYC), summing to 6.8 min.", "Together these used 7.7 vCPU-hours."]}}